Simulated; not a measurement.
{"property": "core-level binding energies and their shifts (XPS)", "surface": "α-cristobalite SiO₂(101) with 4.9 F per nm²", "species": "AlMe2(OiPr) (isopropoxodimethylaluminium), adsorbed whole. Its O is bonded to 1 Si of the surface; its Al is bonded to 1 O of the surface.", "structure_from": "r²SCAN+rVV10 in our DFT code relaxed it, after a search with a learned potential. It's the lowest structure found in which the adsorbate stays whole, and its reactions, which may lead lower, weren't searched for. In that functional it lies at -1.38 eV from the clean slab and the free adsorbate.", "series": ["Core levels after adsorption of compounds of Al on α-cristobalite SiO₂(101) with 4.9 F per nm², changing the ligands", "Core levels after adsorption of AlMe2(OiPr) on fluorinated crystalline oxides, changing the oxide", "Core levels after adsorption of AlMe2(OiPr) on α-cristobalite SiO₂(101), changing how the surface is ended"], "slab": "The slab was cut from the bulk crystal, with two sheets of tetrahedra. Its lowest layers are held at the bulk's places, and their cut bonds are capped with H. Its top was annealed with the learned potential PET-MAD-S 1.6, and r²SCAN+rVV10 then chose among several forms. Here its cell has 57 O, 32 Si, 21 H, 8 F, Al and 5 C in all, on 1.63 nm², which makes 0.61 of the added species per nm².", "definition": "A binding energy is the energy that takes one electron out of that atom's core shell, with the other electrons relaxed and the nuclei held, as in the main line of an X-ray photoelectron spectrum (XPS). It counts from the clean face's vacuum level, with the substrate's own lines held where they are on the clean face, as spectra are aligned in practice. A measured spectrum counts from the sample's Fermi level, and so lies several eV lower, so it's the distances between the lines here, the substrate's included, that compare with one. A shift is this line less the other, so that a positive one is a higher binding energy. Its initial-state part is the change in the depth of the shell's Kohn–Sham level without a hole, and its final-state part is the rest, which is negative where the hole is better screened. Satellites, multiplets and vibrations are left out.", "method": "Plane-wave PAW DFT in VASP 6.6.1, in r²SCAN, HSE06 and PBEsol, all on that one structure, with a cutoff of 450 eV, real-space projectors, Gaussian smearing of 0.05 eV, the Γ point, and the Coulomb kernel cut off across the vacuum. The PAW files are O, Si_GW, H, F, Al_GW and C. Each energy is the difference of two self-consistent total energies, with and without the hole (ΔSCF). The hole is spherical and has no spin, and the rest of the core is frozen. The runs have no spin. The electron leaves the slab. Our own classical correction turns the thin slab, with a hole in every cell, into a thick solid with one hole. It treats the hole as a charge in a layered dielectric (after Komsa and Pasquarello, Phys. Rev. Lett. 110, 095505, 2013), whose permittivity is the slab's own answer to a field in r²SCAN. With a hole the bands' fillings are held, with few or no empty bands, so VASP's warnings of too few bands and of their order are expected. The energy is minimised until a step gains under 3 meV, or for at most 16 steps (twice, if those still gain over 30), in PBEsol from the ground state's orbitals, and then in each other functional from the last one's. That aims at the state which grows out of the ground state, though where the hole pulls an empty level down, electrons can drift into it. Charges are Bader's, from critic2, and count the hole's own. They're only a rough guide to a shift, since a hole makes its atom's basin swell, and the border between two atoms of one element moves easily. So a species' gain of Bader electrons overstates what the hole draws from the slab, most of all where its atom is bonded to the surface. A bond here is a distance within about 0.4 Å of the sum of two covalent radii.", "scale": "The calculation gives only differences, so each functional is made to match one measured line of each element, which no shift depends on: Al 2p3/2 at 72.7 eV from the Fermi level in aluminium (as given by Preobrajenski et al., 2021), with HSE06 made to match r²SCAN on AlCl3 gas instead; O 1s at 539.9 eV in H2O gas (as given by Ozaki et al., 2016); C 1s at 290.84 eV in CH4 gas (as given by Wang and Chong, 2025); Si 2p3/2 at 107.1 eV in SiH4 gas (our estimate from the 107.3 eV that Ozaki et al., 2016 give for Si 2p, which we take for the doublet's centre). ", "known_errors": "Our lab check was on OH, water and small molecules on oxides, half of them on TiO₂. r²SCAN missed 14 measured shifts between two lines of one element in one sample by 0.30 eV on average, or 11% of their mean size (HSE06 by 0.31 eV and PBEsol by 0.29 eV), and by 1.1 at most, and had the right sign in 14 of the 14 of 0.2 eV or more. It missed 4 distances between lines of unlike elements by 0.34 eV on average, or 0.16% (HSE06 by 0.26 eV and PBEsol by 0.53 eV), and by 0.5 at most. That met our own marks. It had no case like this one, with such a species on this sort of substrate, so these values' errors may be larger. The scale of Al is set in a metallic crystal, and carries over to other materials less well. On such scales r²SCAN's binding energies of gases were off from measurements by -0.1 to +0.1 eV for Sn, -1.2 to -0.3 eV for Ti, -1.1 to -0.3 eV for Cr, +0.3 to +0.4 eV for Fe and +0.2 to +0.9 eV for Co (at most 0.3%), and no other element was tested. A distance between such a line and another element's has that error too, and shifts between like compounds should be surer. On the molecules by which we chose the PAW files, r²SCAN's shifts differed on average from those of all-electron PySCF, whose whole core relaxes, by 0.15 eV for Al (6%; 6 molecules; 0.09 eV in the final-state part alone), 0.03 eV for O (2%; 8 molecules; 0.05 eV in the final-state part alone), 0.05 eV for C (1%; 10 molecules; 0.03 eV in the final-state part alone) and 0.18 eV for Si (7%; 6 molecules; 0.11 eV in the final-state part alone). In tests on a few insulators and semiconductors, a line moved by 0.03 eV on average and 0.16 at most with the holes twice as far apart, at the same coverage (21 holes, in PBEsol); by 0.03 eV on average and 0.10 at most with a thicker slab (9 holes, in PBEsol); by 0.01 eV on average and 0.08 at most with a finer k-mesh (15 holes, in PBEsol); by 0.03 eV on average and 0.13 at most with a cutoff of 600 eV and exact projectors (9 holes, in r²SCAN). Between our thin slabs of one compound, the distance of the substrate's own lines from each other varies by up to about 0.4 eV (0.7 in SrTiO₃). No shift of a surface species from a free molecule was checked against measurements, and such a one also has the error of the face's vacuum level. The lines are for this coverage, and include the field of the species in the other cells. In three PBEsol tests outside metals, a quarter of the coverage moved a line by 0.14 to 0.37 eV, or 14 to 27% of the species' change to the vacuum level. A line also depends on its structure: bonds 0.02 Å shorter moved one molecule's Hf 4f by 0.22 eV.", "substrate": {"about": "Its own lines are of a hole on one atom near the clean slab's middle, which is only 4 Å under its outermost atoms, moved by their initial-state shifts to the mean of that element's atoms there.", "binding_energy_eV": {"Si 2p3/2": {"r²SCAN": 109.78, "HSE06": 109.84, "PBEsol": 109.51}, "O 1s": {"r²SCAN": 538.98, "HSE06": 538.97, "PBEsol": 538.93}}, "electronic_permittivity_in_the_slab's_middle_in_r²SCAN": 2.2, "change_of_the_vacuum_level_from_the_clean_face's_in_r²SCAN_eV": -0.87}, "lines": [{"line": "Al 2p3/2", "atom": "Al1", "which_is": "Al in AlMe2(OiPr), bonded to O and 2 C, and to O of the surface", "atoms_like_it_with_itself": 1, "bond_lengths_ang": {"O": [1.87], "C": [1.94, 1.95], "surface O": [1.88]}, "height_over_the_clean_face's_outermost_heavy_atom_ang": 0.6, "binding_energy_eV": {"r²SCAN": 80.0, "HSE06": 79.97, "PBEsol": 79.85}, "shifts": [{"from": "free AlMe2(OiPr)'s Al bonded to O and 2 C", "eV": {"r²SCAN": 0.57, "HSE06": 0.54, "PBEsol": 0.47}, "initial-state_part_in_r²SCAN_eV": 1.31, "final-state_part_in_r²SCAN_eV": -0.74}], "in_r²SCAN": {"bader_charge_without_and_with_the_hole_e": [2.34, 2.53], "species'_gain_of_bader_electrons_with_the_hole": 0.15, "correction_for_the_hole's_images_already_included_eV": 2.16}}, {"line": "O 1s", "atom": "O2", "which_is": "O in AlMe2(OiPr), bonded to C and Al, and to Si of the surface", "atoms_like_it_with_itself": 1, "bond_lengths_ang": {"C": [1.49], "Al": [1.87], "surface Si": [1.72]}, "height_over_the_clean_face's_outermost_heavy_atom_ang": 0.4, "binding_energy_eV": {"r²SCAN": 539.55, "HSE06": 539.56, "PBEsol": 539.56}, "shifts": [{"from": "the substrate's own line", "eV": {"r²SCAN": 0.57, "HSE06": 0.58, "PBEsol": 0.63}, "initial-state_part_in_r²SCAN_eV": 0.76, "final-state_part_in_r²SCAN_eV": -0.19}, {"from": "free AlMe2(OiPr)'s O bonded to C and Al", "eV": {"r²SCAN": 2.75, "HSE06": 2.81, "PBEsol": 2.64}, "initial-state_part_in_r²SCAN_eV": 3.44, "final-state_part_in_r²SCAN_eV": -0.69}], "in_r²SCAN": {"bader_charge_without_and_with_the_hole_e": [-1.44, -0.84], "species'_gain_of_bader_electrons_with_the_hole": 0.14, "correction_for_the_hole's_images_already_included_eV": 2.15}}, {"line": "C 1s", "atom": "C3", "which_is": "C in AlMe2(OiPr), bonded to 3 H and Al", "atoms_like_it_with_itself": 2, "bond_lengths_ang": {"H": [1.09, 1.09, 1.09], "Al": [1.95]}, "height_over_the_clean_face's_outermost_heavy_atom_ang": 1.0, "binding_energy_eV": {"r²SCAN": 289.59, "HSE06": 289.63, "PBEsol": 289.61}, "shifts": [{"from": "free AlMe2(OiPr)'s C bonded to 3 H and Al", "eV": {"r²SCAN": 0.01, "HSE06": 0.01, "PBEsol": -0.06}, "initial-state_part_in_r²SCAN_eV": 0.73, "final-state_part_in_r²SCAN_eV": -0.72}], "in_r²SCAN": {"bader_charge_without_and_with_the_hole_e": [-0.71, -1.38], "species'_gain_of_bader_electrons_with_the_hole": 0.07, "correction_for_the_hole's_images_already_included_eV": 2.19}}, {"line": "C 1s", "atom": "C4", "which_is": "C in AlMe2(OiPr), bonded to H, O and 2 C", "atoms_like_it_with_itself": 1, "bond_lengths_ang": {"H": [1.09], "O": [1.49], "C": [1.51, 1.51]}, "height_over_the_clean_face's_outermost_heavy_atom_ang": 1.5, "binding_energy_eV": {"r²SCAN": 293.27, "HSE06": 293.36, "PBEsol": 293.22}, "shifts": [{"from": "free AlMe2(OiPr)'s C bonded to H, O and 2 C", "eV": {"r²SCAN": 1.37, "HSE06": 1.43, "PBEsol": 1.28}, "initial-state_part_in_r²SCAN_eV": 1.94, "final-state_part_in_r²SCAN_eV": -0.57}], "in_r²SCAN": {"bader_charge_without_and_with_the_hole_e": [0.41, -0.62], "species'_gain_of_bader_electrons_with_the_hole": 0.1, "correction_for_the_hole's_images_already_included_eV": 2.23}}, {"line": "C 1s", "atom": "C5", "which_is": "C in AlMe2(OiPr), bonded to 3 H and C", "atoms_like_it_with_itself": 2, "bond_lengths_ang": {"H": [1.09, 1.09, 1.09], "C": [1.51]}, "height_over_the_clean_face's_outermost_heavy_atom_ang": 1.7, "binding_energy_eV": {"r²SCAN": 291.18, "HSE06": 291.2, "PBEsol": 291.12}, "shifts": [{"from": "free AlMe2(OiPr)'s C bonded to 3 H and C", "eV": {"r²SCAN": 0.89, "HSE06": 0.9, "PBEsol": 0.8}, "initial-state_part_in_r²SCAN_eV": 1.47, "final-state_part_in_r²SCAN_eV": -0.58}], "in_r²SCAN": {"bader_charge_without_and_with_the_hole_e": [0.04, -1.11], "species'_gain_of_bader_electrons_with_the_hole": 0.07, "range_of_the_like_atoms'_initial-state_shifts_from_this_one_eV": [0.0, 0.31], "correction_for_the_hole's_images_already_included_eV": 2.25}}, {"line": "Si 2p3/2", "atom": "Si6", "which_is": "surface Si bonded to 3 O and F, and to O of the species", "atoms_like_it_with_itself": 1, "bond_lengths_ang": {"O": [1.63, 1.64, 1.89], "F": [1.64], "species O": [1.72]}, "height_over_the_clean_face's_outermost_heavy_atom_ang": -1.3, "binding_energy_eV": {"r²SCAN": 109.92, "HSE06": 109.99, "PBEsol": 109.6}, "shifts": [{"from": "the substrate's own line", "eV": {"r²SCAN": 0.14, "HSE06": 0.15, "PBEsol": 0.1}, "initial-state_part_in_r²SCAN_eV": 0.36, "final-state_part_in_r²SCAN_eV": -0.22}], "in_r²SCAN": {"bader_charge_without_and_with_the_hole_e": [3.25, 3.46], "correction_for_the_hole's_images_already_included_eV": 2.02}}, {"line": "O 1s", "atom": "O7", "which_is": "surface O bonded to 2 Si, and to Al of the species", "atoms_like_it_with_itself": 1, "bond_lengths_ang": {"Si": [1.63, 1.89], "species Al": [1.88]}, "height_over_the_clean_face's_outermost_heavy_atom_ang": -1.3, "binding_energy_eV": {"r²SCAN": 538.92, "HSE06": 538.91, "PBEsol": 538.91}, "shifts": [{"from": "the substrate's own line", "eV": {"r²SCAN": -0.06, "HSE06": -0.06, "PBEsol": -0.02}, "initial-state_part_in_r²SCAN_eV": 0.13, "final-state_part_in_r²SCAN_eV": -0.19}], "in_r²SCAN": {"bader_charge_without_and_with_the_hole_e": [-1.64, -0.94], "correction_for_the_hole's_images_already_included_eV": 2.02}}], "agreement_of_the_functionals": {"shifts_whose_sign_they_agree_on": 5, "shifts_whose_sign_they_disagree_on": 0, "other_shifts_within_0.1_eV_of_zero_in_one_or_more": 3, "their_mean_span": "0.09 eV, or 11% of the shifts' mean size"}, "clean_face's_top_atoms'_binding_energies_in_r²SCAN_eV": ["Si bonded to F and 3 O, 1.4 Å deep: 110.02", "O bonded to 2 Si, 1.4 Å deep: 539.25", "Si bonded to 4 O, 2.4 Å deep: 109.81", "Si bonded to F and 3 O, 1.9 Å deep: 110.06", "O bonded to 2 Si, 2.5 Å deep: 539.20", "Si bonded to 4 O, 2.9 Å deep: 109.77"], "structure": {"about": "In Å, with z along the outward normal. The atoms with lines are numbered, and the rest of the species and the slab's nearest atoms follow.", "cell_ang": [[12.857, 0.0, 0.0], [-2.052, 12.692, 0.0], [0.0, 0.0, 22.0]], "atoms": ["Al1 0.00 0.00 0.00", "O2 -1.41 -1.21 -0.20", "C3 1.67 -0.90 0.45", "C4 -2.23 -1.79 0.89", "C5 -3.39 -0.85 1.16", "Si6 -1.80 -1.23 -1.88", "O7 -0.33 -0.04 -1.85", "C -0.62 1.65 0.82", "H 0.14 2.44 0.78", "H -1.51 2.05 0.34", "H -0.86 1.52 1.88", "H 2.49 -0.20 0.60", "H 1.98 -1.61 -0.32", "H 1.58 -1.46 1.38", "C -1.33 -1.99 2.08", "H -4.03 -1.28 1.93", "H -4.00 -0.71 0.27", "H -3.03 0.12 1.50", "H -2.58 -2.74 0.52", "H -0.50 -2.66 1.84", "H -0.93 -1.05 2.46", "H -1.91 -2.45 2.89", "O -1.10 -2.03 -3.12", "Si 0.63 0.66 -2.97", "O -2.84 -0.09 -2.43", "F -2.90 -2.42 -1.60", "F 3.72 1.02 -1.09", "F -5.56 -2.29 -0.99", "F 0.06 4.21 -1.08", "O 0.80 2.21 -2.55", "O 2.11 0.00 -2.89", "O 0.05 0.50 -4.46", "F -5.46 1.53 -0.59", "O 3.51 -3.37 -1.98", "Si -4.06 -0.20 -3.47", "O 0.90 -3.44 -2.38", "Si -0.30 -3.36 -3.47", "Si 2.20 -4.30 -2.00", "F -1.71 -5.44 -0.98", "F 2.01 -4.89 -0.56", "Si 3.63 0.37 -2.52", "O -1.59 3.22 -2.84", "O -4.83 -1.62 -3.41", "O 4.50 -0.98 -2.54", "Si -0.06 3.57 -2.51"]}, "run_times": ["the ground state of a slab in VASP, in PBEsol and then r²SCAN and then HSE06, with its answer to a field (124 atoms): 944 s on 16 vCPUs (Intel Xeon).", "a core hole of a slab in VASP, in PBEsol and then r²SCAN and then HSE06, 7 runs (124 atoms): 597 to 840 s each on 16 vCPUs (AMD EPYC, Intel Xeon)."]}